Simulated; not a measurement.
{"formula": "SrHfO3", "space_group": "I4/mcm", "property": "point defect", "of": {"defect": "Nb on Hf's site"}, "method": {"name": "DD-RSH-CAM supercell at one k-point, with the atoms held where r²SCAN left them after a search in PBEsol, and corrected for its size", "program": "VASP 6.6.1, with our DFT code for the band gap and the permittivities, and pydefect 0.10.1 for the correction", "known_error": "Seventeen donors' levels were 0.19 eV from measured ones on average, but the six deeper than 0.1 eV were 0.4 off and the worst 1.7."}, "notes": ["Charges from +1 to −3 were calculated, in a supercell of 60 atoms whose images lie 10.0 Å apart. There, at one mean-value k-point, away from Γ, VASP relaxed 18 defect structures with PBEsol, and then, with r²SCAN, the best at each charge that the defect held. A relaxation stops, often at its first step in the second functional, once it is predicted to gain under 4 meV more in the first or 8 meV in the second, and that gain is counted. One that runs out of steps may have up to 50 meV left. The size correction (after Kumagai and Oba) uses a static permittivity of 26 to 38 by axis.", "Where Nb has a partly filled d or f shell, its levels are less sure, since its structures and spins are r²SCAN's, and a hybrid too can misplace such a shell.", "Each charge's spin was chosen in PBEsol, at a k-point that splits degenerate levels, so a higher one may be the true one. Only the nearest neighbours are listed, so longer bonds may be left out.", "The remaining notes are on the crystal's structure and ground state.", "A real form can lie above another if it is made at high pressure or temperature. DFT can also misrank two forms, as r²SCAN puts rutile above anatase, and hcp Co above bcc.", "The gap in r²SCAN is typically 20 to 30% too narrow, by our tests.", "With spin–orbit coupling a gap in r²SCAN is usually too narrow, so it needn't be nearer the real one than the gap without."], "caution": "Some of these results are doubtful; see the notes after them.", "values": {"host_band_gap_eV": 7.06, "stable_charges": [1, 0, -1, -2], "transition_levels": [{"charges": "+1/0", "above_valence_band_eV": 4.76, "below_conduction_band_eV": 2.29}, {"charges": "0/-1", "above_valence_band_eV": 5.42, "below_conduction_band_eV": 1.64}, {"charges": "-1/-2", "above_valence_band_eV": 6.17, "below_conduction_band_eV": 0.88}]}, "structure": {"cell": {"a": 5.742, "c": 8.295}, "sites": [["Sr", "4b", 0, 0.5, 0.25], ["Hf", "4c", 0, 0, 0], ["O", "4a", 0, 0, 0.25], ["O", "8h", 0.1958, 0.6958, 0]], "relaxed_in": "r²SCAN", "starting_structure": "a calculated one from the Materials Project"}, "ground_state": {"method": "r²SCAN", "program": "our DFT code", "energy_above_hull_meV_per_atom": 7, "magnetic_order": "none"}, "notes_on_the_results": {"notes": ["The perfect crystal gains by a distortion that a defect or a carrier set off in another calculation, so it is probably unstable at 0 K, and these numbers are for the undistorted form.", "VASP then ran DD-RSH-CAM on five of the defect's structures and on the perfect cell, with the atoms held. Those are the states that were stable in r²SCAN or might become so, and the hybrid hasn't tested any other charge. The valence-band top is the perfect cell's highest level, moved by r²SCAN's step from its k-point to the true top, and the gap of 7.1 eV is DD-RSH-CAM's by our DFT code. These values leave out spin–orbit coupling, which narrows the ground state's gap by 0.12 eV. DD-RSH-CAM's share of exact exchange falls from 100% at short range to 24% at long range, which is the inverse of the crystal's electronic permittivity, and is half way between at 0.3 Å. Where a band edge is made of d levels whose shell isn't full, DD-RSH-CAM's gap can be far too wide: by 1 to 3 eV in the monoxides from MnO to NiO (Liu et al., 2020, J. Phys.: Condens. Matter 32, 015502). In our tests it is 0.7 eV too wide in TiO₂, whose shell is empty, and in LiCoO₂, whose cobalt has no moment, it is 6.5 eV where HSE06 gives 4.2.", "As the Fermi level rises through the gap, the defect's charge goes from +1 to 0, then −1, then −2. (+1/0) lies 4.76 eV above the valence-band top and 2.29 eV below the conduction-band bottom. (0/−1) lies 5.42 eV above the valence-band top and 1.64 eV below the conduction-band bottom. (−1/−2) lies 6.17 eV above the valence-band top and 0.88 eV below the conduction-band bottom.", "Counting from the valence-band top, the study from r²SCAN's energies, in HSE06's gap of 5.7 eV, has (+1/0) at 4.27 eV; (0/−1) at 4.71 eV; (−1/−2) at 5.27 eV. That puts (+1/0) 1.45 eV, (0/−1) 1.02 eV and (−1/−2) 0.45 eV below HSE06's conduction-band bottom.", "At a charge of +1, it has 6 O at 2.02 Å, where Hf had 6 O at 2.08 Å. At a charge of 0, with one unpaired electron and 86% of the atoms' spin on one Nb, it has 6 O at 2.03 to 2.10 Å, where Hf had 6 O at 2.08 Å. At a charge of −1, with two unpaired electrons and 91% of the atoms' spin on one Nb, it has 6 O at 2.11 to 2.16 Å, where Hf had 6 O at 2.08 Å. At a charge of −2, with three unpaired electrons and 88% of the atoms' spin on one Nb, it has 6 O at 2.18 Å, where Hf had 6 O at 2.08 Å.", "The remaining notes are on the crystal's structure and ground state.", "The crystal lies 7 meV per atom above another structure of this formula, one from the Materials Project in space group Pnma."]}, "run_times": {"this_property": ["Our DFT code, r²SCAN DFPT permittivity and Born charges with their ground state (10 atoms, 75 k-points, further k-points of its own for the field's response): 13 s on 4 vCPUs (AMD EPYC).", "Our DFT code, RPA@r²SCAN dielectric matrix at one q-point with its ground state (10 atoms, 4 k-points, 1,228 empty bands, 150 eV screening cutoff): 16 s on 16 vCPUs (AMD EPYC).", "Our DFT code, DD-RSH-CAM single point (10 atoms, 75 k-points): 30 s on 16 vCPUs (AMD EPYC).", "Our DFT code, DD-RSH-CAM's screened stand-in single point with band energies (10 atoms, 75 k-points, bands at 2 k-points): 41 s on 16 vCPUs (AMD EPYC).", "Our DFT code, HSE06 single point with band energies (10 atoms, 75 k-points, bands at 2 k-points): 29 s on 16 vCPUs (AMD EPYC).", "Our DFT code, r²SCAN single point with band energies (10 atoms, 5×5×5 k-mesh, bands at 4 k-points): 9 s on 4 vCPUs (AMD EPYC).", "Our DFT code, r²SCAN DFPT Γ-point phonons, permittivity and Born charges with their ground state (10 atoms, 75 k-points, further k-points of its own for the field's response): 50 s on 4 vCPUs (Intel Xeon 6975P-C).", "pydefect, finite-size charge corrections, 24 runs: 1 to 3 s each on 4 vCPUs, summing to 49 s.", "Its runs, timed or not, include those on the perfect crystal, and the semilocal search for the defect's structures."]}}